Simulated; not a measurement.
{"fragment": "CHOH", "formula": "CH2O", "face": "Ir(100)", "about": "Part of a network of reactions for the thermal atomic layer deposition of Ir on itself. The slab was cut from the crystal at rev-vdW-DF2's lattice (a = 3.859 Å), and is 7.7 Å thick, with its lowest 60% of atoms held. In rev-vdW-DF2 its surface energy is 22% above that of the lowest face that was tried, (111). In rev-vdW-DF2's tests of this slab with Cl, CO and an adatom, a finer k-mesh than the energies' moved an energy of adsorption by up to 0.009 eV (0.5%), a wider cell (where the site was the same) by 0.02 eV (0.9%), and more held layers by 0.06 eV (3.3%), where the percentages are of those energies' mean size. This face is as it was cut. A real clean Ir(100) takes on a denser, nearly hexagonal top layer, which many adsorbates undo, and which wasn't calculated.", "method": "Plane-wave PAW DFT. rev-vdW-DF2 made the structures and vibrations, from starts that learned potentials proposed, and r²SCAN+rVV10, optB88-vdW and RPBE are single points on those structures. optB88-vdW is close kin to rev-vdW-DF2, so their agreement shows little, and RPBE has no dispersion, so it binds large fragments too weakly. A star marks what is adsorbed. Each fragment is alone in its cell on a clean face, where a film that grows is crowded and rough. Energies are electronic, with no zero-point energy unless they say so. The slab is Ir80, with its lowest 48 atoms held, in a cell of 1.19 nm² by 25 Å, with a dipole correction. Its k-mesh is 2×2 shifted for structures and 3×3 shifted for energies, which are extrapolated from a Gaussian smearing of 0.2 eV. Each energy had a search for lower electronic states. rev-vdW-DF2's also tested for a magnet, and the other methods have spin only where it found one. Free molecules and solids were relaxed in rev-vdW-DF2 too, in cells and meshes of their own, and each method has one cutoff for them and the slab. Atoms count as bonded within 1.22 times the sum of their covalent radii plus 0.1 Å, and hollows of different stacking aren't told apart. Wavenumbers are with the slab held still, so by the reduced mass the stretch of a bond to one of its atoms is too low, by up to about half where that atom is much the lighter.", "search": "The learned potential PET-MAD relaxed 40 starts, which were made by docking it at random sites. It then tried 16 changes to the lowest. Another learned potential relaxed 96 more starts. DFT relaxed 4 of the proposed structures.", "known_errors": ["Against 9 binding energies of H, O and small molecules on Ru, Rh and Ir, derived from measurements, the mean absolute error was 0.33 eV (29% of the mean size) in rev-vdW-DF2, 0.49 (43%) in r²SCAN+rVV10, 0.33 (29%) in optB88-vdW and 0.29 (25%) in RPBE. In rev-vdW-DF2, all of them were too strong. RPBE's error is mostly that of NH₃ and two alkanes, which it binds too weakly or not at all. In rev-vdW-DF2, 7 differences between them of over 0.2 eV (0.61 on average) were 25% off, and 100% had the right sign. So rev-vdW-DF2 missed our pass mark (0.2 eV and 25%, with differences under 50% off and 85% right in sign). Trends between faces are barely tested. No measured case had a halogen, a precursor or a large ligand, or was on Mo or a compound.", "A random 75 early fragments were searched again, about three times as hard and from another seed. In rev-vdW-DF2 that found a state over 0.1 eV lower (3% of a mean formation energy) in 6 of them, by at most 0.8 eV. The larger ones among them had had about 50 to 65 starts on PET-MAD, where later ones have 112."], "first_starts_that_became_something_else_on_PET-MAD": {"COH* + H*": 1}, "formation_energy_eV": {"reaction": "CH4(g) + H2O(g) → CHOH* + 2 H2(g)", "rev-vdW-DF2": 0.64, "r²SCAN+rVV10": 0.66, "optB88-vdW": 0.67, "RPBE": 1.35, "range": "0.71 eV, 86% of their mean size (0.03 eV without RPBE)", "signs": "agree"}, "in_rev-vdW-DF2": {"bonded": "C to 2 Ir", "bonds_to_the_slab_Å": {"C1–Ir(s)": [2.11, 2.12]}, "own_bonds_Å": {"C1–H2": 1.1, "C1–O3": 1.35, "O3–H4": 0.99}, "bader_charge_e": -0.06, "bader_charges_e": {"C1": 0.37, "H2": 0.08, "O3": -1.04, "H4": 0.54}, "work_function_eV": {"clean": 5.81, "with_it": 5.76}, "d_band_centre_of_the_bonded_atoms_when_clean_eV": -2.02, "largest_move_of_a_slab_atom_Å": 0.07, "wavenumbers_cm-1": "106 144 291 307 456 518 845 1121 1161 1341 2982 3259", "poses_and_their_eV_above_it_on_the_structures_mesh": [["C to 2 Ir", 0.0], ["C to 1 Ir", 0.17], ["C to 2 Ir", 0.21]], "structure_Å": "C1 0.00 0.00 1.70; H2 0.00 -0.95 2.25; O3 0.00 1.00 2.61; H4 0.00 1.87 2.12; Ir(s) -1.33 0.06 0.06; Ir(s) 1.34 0.06 0.06"}, "run_times": ["a search for a fragment's poses with the learned potential PET-MAD (84 atoms): 200 s on 16 vCPUs (AMD EPYC).", "relaxations with a learned potential, and not DFT (84 atoms): 13 s on one shared H100.", "rev-vdW-DF2 relaxation of a slab, 5 runs (80 to 84 atoms): 58 to 166 s each on 16 vCPUs (AMD EPYC, Intel Xeon).", "rev-vdW-DF2 single point on a slab, with a search for lower electronic states, 3 runs (80 to 84 atoms): 29 to 641 s each on 16 vCPUs (AMD EPYC).", "r²SCAN+rVV10 single point on a slab, with a search for lower electronic states, 2 runs (80 to 84 atoms): 193 to 303 s each on 16 vCPUs (AMD EPYC, Intel Xeon).", "optB88-vdW single point on a slab, with a search for lower electronic states, 2 runs (80 to 84 atoms): 49 to 210 s each on 16 vCPUs (AMD EPYC, Intel Xeon).", "RPBE single point on a slab, with a search for lower electronic states, 2 runs (80 to 84 atoms): 56 to 59 s each on 16 vCPUs (AMD EPYC).", "rev-vdW-DF2 force constants of an adsorbate by finite differences in the DFT code (84 atoms): 504 s on 16 vCPUs (AMD EPYC)."]}